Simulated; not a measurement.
{"formula": "CrMoTe4", "space_group": "P1", "property": "magnetic moments under pressure", "method": {"name": "r²SCAN+rVV10, from cells of slightly less and more volume with the shape and atoms relaxed, at 0 K", "program": "dft", "known_error": "In our tests of r²SCAN on three strongly magnetic metals, the net moment's fall with pressure was within 12% of the measured one in two of them, but three times too small in YFe₂, and in 29 crystals whose d ln m/d ln V was 1 or more, another meta-GGA found no magnetic order in half, and typically differed by a factor of two in the rest."}, "notes": ["Its molecules, chains or layers are only weakly bound to one another, so the modulus, and any slope per GPa, is rough.", "The values leave out spin–orbit coupling.", "The remaining notes are on the crystal's structure and ground state.", "r²SCAN+rVV10 can give a metal moments that are too large, or that the real one lacks, and can choose the wrong order."], "caution": "The crystal's structure or ground state is in some doubt; see the notes after the results.", "values": {"log_moment_slope_with_log_volume": 1.0, "hydrostatic_bulk_modulus_GPa": 29.8}, "structure": {"cell": {"a": 7.54, "b": 9.137, "c": 9.824, "alpha": 77.99, "beta": 83.17, "gamma": 71.49}, "sites": [["Cr", "1a", 0, 0, 0], ["Cr", "1a", 0.2376, 0.7572, 0.7592], ["Cr", "1a", 0.4896, 0.495, 0.5042], ["Cr", "1a", 0.7379, 0.2539, 0.2549], ["Mo", "1a", 0.1401, 0.8368, 0.4035], ["Mo", "1a", 0.3828, 0.587, 0.1732], ["Mo", "1a", 0.6155, 0.3683, 0.9328], ["Mo", "1a", 0.9162, 0.0606, 0.6452], ["Te", "1a", 0.0597, 0.1587, 0.3928], ["Te", "1a", 0.066, 0.6914, 0.0129], ["Te", "1a", 0.1603, 0.5328, 0.3994], ["Te", "1a", 0.2134, 0.0581, 0.7641], ["Te", "1a", 0.3101, 0.4509, 0.7595], ["Te", "1a", 0.3139, 0.9095, 0.1498], ["Te", "1a", 0.4063, 0.289, 0.1514], ["Te", "1a", 0.4641, 0.79, 0.5275], ["Te", "1a", 0.5506, 0.6773, 0.9055], ["Te", "1a", 0.5753, 0.1818, 0.5075], ["Te", "1a", 0.6759, 0.0649, 0.88], ["Te", "1a", 0.7087, 0.5525, 0.2739], ["Te", "1a", 0.7909, 0.3874, 0.6619], ["Te", "1a", 0.8161, 0.9441, 0.2495], ["Te", "1a", 0.9175, 0.7748, 0.6434], ["Te", "1a", 0.9588, 0.3025, 0.0224]], "relaxed_in": "r²SCAN+rVV10", "starting_structure": "a calculated one from the Alexandria database"}, "ground_state": {"method": "r²SCAN+rVV10", "program": "dft", "energy_above_hull_meV_per_atom": 103, "magnetic_order": "ferrimagnetic"}, "notes_on_the_results": {"notes": ["With 2% less and more volume (steps of 0.02 in ln V), and the shape and atoms relaxed, in the same magnetic order, the pressure changes by +0.65 and −0.54 GPa, which is a bulk modulus of 29.8 GPa. Each 1% of volume changes a by 0.51%, b by 0.46% and c by 0.15%, and the angles too.", "The integral of the spin density's size, which is 0.82 μB per atom, changes by −2.10% when squeezed and by +1.89% when stretched, so d ln m/d ln V is 1.00. The net moment changes by −0.008 and +0.013 μB per formula unit.", "The remaining notes are on the crystal's structure and ground state.", "The crystal's relaxation began in space group Cm with 6 atoms in the primitive cell, and didn't keep that symmetry.", "Another structure of this formula, one built by analogy in space group P-6m2, lies 26 meV per atom below the crystal."]}, "run_times": {"this_property": ["r²SCAN+rVV10 relaxation in a fixed cell, 11 runs (24 atoms, 175 k-points, spin-polarised): from 9.2 min (3 steps) to 35 min (6 steps) on 16 vCPUs (Intel Xeon), summing to 3.4 h."]}}